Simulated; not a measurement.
{"formula": "ScTiTaO6", "space_group": "P4_2nm", "property": "large polarons", "method": {"name": "r²SCAN, by Fröhlich's model and Feynman's solution of it, from the band masses, the Born charges and the vibrations at Γ", "program": "dft", "known_error": "In our tests on six simple semiconductors and halides, the electrons' coupling lay within 20% of the value that follows from measurements in five (listed by Devreese, arXiv:cond-mat/0004497) and was half of it in CuCl (whose measured phonon we took from memory), and holes, edges of d or f bands and compounds of Pb, Bi or Po weren't tested."}, "notes": ["Spin–orbit coupling is left out. Where an edge is made of the levels of Ta, other than s levels, it can change that carrier's mass severalfold, and the other values change with the mass.", "Masses are in electron masses, at the polar phonons' energy from each band edge, and α is the Fröhlich coupling. The model leaves out short-range forces, which can trap a carrier whatever its α.", "Here k is in the reciprocal vectors of the cell that is given.", "The remaining notes are on the crystal's structure and ground state.", "The gap in r²SCAN is typically 20 to 30% too narrow, by our tests."], "caution": "Some of these results are doubtful; see the notes after them.", "values": {"electron_frohlich_coupling": 3.39, "electron_polaron_binding_meV": 316, "electron_polaron_mass_m_e": 5.9, "hole_frohlich_coupling": 2.95, "hole_polaron_binding_meV": 274, "hole_polaron_mass_m_e": 3.8, "mean_longitudinal_polar_phonon_meV": 89}, "structure": {"cell": {"a": 4.706, "c": 9.213}, "sites": [["Sc", "2a", 0, 0, 0], ["Ti", "2a", 0, 0, 0.3316], ["Ta", "2a", 0, 0, 0.666], ["O", "4c", 0.1869, 0.1869, 0.4964], ["O", "4c", 0.1999, 0.1999, 0.175], ["O", "4c", 0.2024, 0.2024, 0.8216]], "relaxed_in": "r²SCAN", "starting_structure": "a calculated one from the Alexandria database"}, "ground_state": {"method": "r²SCAN", "program": "dft", "energy_above_hull_meV_per_atom": 28, "magnetic_order": "none"}, "notes_on_the_results": {"notes": ["ε∞ is 5.51 and ε₀ is too large to be sure of, and 1/ε∞ − 1/ε₀, as a mean over directions, is 0.165. The longitudinal polar modes that screen most lie between 57 and 98 meV.", "Electrons, at a point near k = (0.24, 0, 0): the conductivity mass is 2.4, and α uses ⟨√m⟩² = 2.7. Summed over the polar modes, α is 3.39, and with a mean phonon of 89 meV the length √(ħ/2mω) is 4.0 Å. The polaron is bound by 316 meV, and its mass is 5.9. With the band's anisotropy, the coupling is taken to add to the polaron's mass as α = 3.92 would in a round band. By direction and band, the masses run from about 1.4 to 5.6 or more, so one mass stands for them only roughly. So heavy a carrier, with so short a length, may really be a small polaron, which this model doesn't describe. Another valley at a point near k = (0.5, 0.02, 0.5), 0.15 eV further from the gap, is left out.", "Holes, at Γ: the conductivity mass is 2.1, and α uses ⟨√m⟩² = 2.1. Summed over the polar modes, α is 2.95, and with a mean phonon of 89 meV the length √(ħ/2mω) is 4.5 Å. The polaron is bound by 274 meV, and its mass is 3.8. So heavy a carrier, with so short a length, may really be a small polaron, which this model doesn't describe.", "The lowest vibration at Γ, at 8i cm⁻¹, is too near zero to tell whether the crystal would distort."]}, "run_times": {"this_property": ["r²SCAN DFPT Γ-point phonons, permittivity and Born charges with their ground state (18 atoms, 64 k-points, further k-points of its own for the field's response): 60 s on 16 vCPUs (Intel Xeon).", "r²SCAN DFPT Γ-point phonons with their ground state (18 atoms, 294 k-points): 56 s on 16 vCPUs (AMD EPYC).", "r²SCAN single point with band energies (18 atoms, 75 k-points, bands at 99 k-points): 7 s on 16 vCPUs (AMD EPYC).", "r²SCAN single point with band energies, 5 runs (18 atoms, 75 k-points): from 10 s (bands at 1 k-point) to 27 s (bands at 49 k-points) on 4 vCPUs (Intel Xeon), summing to 75 s.", "Together these used 38 vCPU-minutes."]}}